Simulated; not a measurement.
{"series": "Interstitial Cu at the dislocations of BP", "what_changes": "the dislocation", "about": "These values are gathered from the members' own records, and the series may have further members that aren't given here. A pair of members is compared in the methods that have both. The methods disagree on it if two put it in opposite orders, each by more than any stated margin, and it's otherwise too close to tell if one is within that margin. Signs are counted likewise. A percentage is null where the mean size is within the margin. Agreement between methods doesn't show that they're right.", "quantities": [{"quantity": "the binding energy at the best place found, with the Fermi level at mid-gap unless a note says otherwise, in eV (positive for attraction)", "methods_and_checks": ["Plane-wave PAW DFT, on periodic arrays of dislocations 1 to 4 nm apart. r²SCAN relaxed the structures, and the other methods are single points. This kind of calculation missed its small check against measurements. In Si, r²SCAN binds neutral O 44% and neutral B 90% more strongly than measured, and neutral Au 53% more weakly, though measurements average over sites. A weaker check of sites, mostly against images of nitride alloys, passed with 9 of 10: in eight cases in GaN, AlN and diamond (four from one experiment) r²SCAN puts the solute on the observed side of the core, as its size alone would, and in GaN it picks the dislocation that gathers more Al, but not the one that gathers more Mg. Binding energies in other hosts, and the charge levels, are unchecked."], "members": [{"member": "30° Shockley partial (B core)", "note": "Its charge is +1 at the core and +1 in the perfect crystal. Its record lists doubts.", "r²SCAN": 1.9, "HSE06": 2.04, "dielectric-dependent r²SCAN hybrid": 1.95}, {"member": "30° Shockley partial (P core)", "note": "Its charge is −1 at the core and +1 in the perfect crystal. Its record lists doubts.", "r²SCAN": 1.49, "HSE06": 1.44, "dielectric-dependent r²SCAN hybrid": 1.46}], "agreement": {"margin": 0.03, "all methods": {"on_each_member's_sign": {"agree": 2, "disagree": 0}, "on_each_pair's_order": {"agree": 1, "disagree": 0}}, "HSE06 against r²SCAN": {"on_each_member's_sign": {"agree": 2, "disagree": 0}, "on_each_pair's_order": {"agree": 1, "disagree": 0}, "mean_difference": 0.045, "mean_absolute_difference_as_percent_of_the_mean_size": 5.6, "mean_absolute_difference_in_changes_between_members_as_percent_of_their_mean_size": 46.3}, "dielectric-dependent r²SCAN hybrid against r²SCAN": {"on_each_member's_sign": {"agree": 2, "disagree": 0}, "on_each_pair's_order": {"agree": 1, "disagree": 0}, "mean_difference": 0.01, "mean_absolute_difference_as_percent_of_the_mean_size": 2.4, "mean_absolute_difference_in_changes_between_members_as_percent_of_their_mean_size": 19.5}}}]}